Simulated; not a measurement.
{"formula": "K3Sb", "space_group": "Fm-3m", "property": "point defect", "of": {"defect": "interstitial Sb"}, "method": {"name": "r²SCAN+rVV10 supercell at one k-point, searched from several starting structures in PBEsol, corrected for its size, and set against HSE06's band edges", "program": "VASP 6.6.1, with our DFT code for the band edges and the permittivity, and pydefect 0.10.1 for the correction"}, "notes": ["Charges from −1 to −3 were calculated, in a supercell of 48 atoms whose images lie 11.9 Å apart. There, at one mean-value k-point, away from Γ, VASP relaxed five defect structures with PBEsol, and then, with r²SCAN+rVV10, the best at each charge that the defect held. A relaxation stops, often at its first step in the second functional, once it is predicted to gain under 4 meV more in the first or 8 meV in the second, and that gain is counted. One that runs out of steps may have up to 50 meV left. The size correction (after Kumagai and Oba) uses a static permittivity of 14.3.", "The band edges are HSE06's, by our DFT code, 1.5 eV apart. Aligned by the mean electrostatic potential, HSE06's valence-band top lies 0.19 eV below r²SCAN+rVV10's, and its conduction-band bottom 0.11 eV below r²SCAN+rVV10's, whose gap is 1.39 eV with the supercell's settings. These values leave out spin–orbit coupling, which narrows the ground state's gap by 0.13 eV. Unless it is said below, a deep level stays put while those edges move, so its depth changes by that edge's shift.", "Only its likeliest places were calculated, so a lower one may have been missed.", "The remaining notes are on the crystal's structure and ground state.", "The gap in r²SCAN+rVV10 is typically 20 to 30% too narrow, by our tests.", "With spin–orbit coupling a gap in r²SCAN+rVV10 is usually too narrow, so it needn't be nearer the real one than the gap without."], "caution": "Some of these results are doubtful; see the notes after them.", "structure": {"cell": {"a": 8.382}, "sites": [["K", "4a", 0, 0, 0], ["K", "8c", 0.25, 0.25, 0.25], ["Sb", "4b", 0.5, 0.5, 0.5]], "relaxed_in": "r²SCAN+rVV10", "starting_structure": "a measured one from the Crystallography Open Database"}, "values": {"stable_charges": null, "transition_levels": null, "formation_energy_with_fermi_level_at_valence_band_top_eV": null, "formation_energy_with_fermi_level_in_mid_gap_eV": null}, "ground_state": {"method": "r²SCAN+rVV10", "program": "our DFT code", "energy_above_hull_meV_per_atom": 0, "magnetic_order": "none"}, "notes_on_the_results": {"notes": ["The defect's levels aren't settled, since at a charge of −1 and −3 the whole cell rearranged. Started from the same rearrangement, the perfect supercell gains nothing that matters in PBEsol, so the rearrangement is the defect's own, and reaches too far for this cell.", "These further numbers aren't settled. A state at a charge of −1 isn't counted, since the whole cell rearranged. r²SCAN+rVV10 has only that state, and so no level. The formation energy in mid-gap is then 1.29 eV, under the conditions of growth that favour the defect most.", "Another form of this crystal is 1 meV per atom lower, so this one may be unstable to a distortion that this supercell can't hold."], "on_the_method": {"known_error": "This sort of defect wasn't checked systematically, but donors' levels deeper than 0.1 eV were 0.4 eV from measured ones on average, and anion vacancies' 0.6 eV; formation energies were 0.5 eV off for Schottky and Frenkel pairs, nearly all in halides, and a like calculation of neutral oxygen vacancies was 0.8 eV off."}}, "run_times": {"this_property": ["Our DFT code, r²SCAN single point, 2 runs (4 atoms): 6 s (4×4×4 k-mesh) and 6 s (7×7×7 k-mesh) on 4 vCPUs (AMD EPYC).", "Our DFT code, r²SCAN single point with band energies, 2 runs (4 atoms, 4×4×4 k-mesh): 5 s (bands at 2 k-points) and 7 s (bands at 32 k-points) on 4 vCPUs (AMD EPYC).", "Our DFT code, HSE06 single point (4 atoms, 5×5×5 k-mesh): 11 s on 16 vCPUs (AMD EPYC).", "Our DFT code, r²SCAN single point with band energies (4 atoms, 5×5×5 k-mesh, bands at 4 k-points): 5 s on 4 vCPUs (AMD EPYC).", "Our DFT code, r²SCAN DFPT Γ-point phonons, permittivity and Born charges with their ground state (4 atoms, 6×6×6 k-mesh, further k-points of its own for the field's response): 28 s on 4 vCPUs (AMD EPYC).", "pydefect, finite-size charge corrections, 6 runs: 2 s each on 4 vCPUs (Intel Xeon), summing to 12 s.", "Its runs, timed or not, include those on the perfect crystal, and any on an element, but not those behind its hull of competing phases."]}}